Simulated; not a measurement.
{"formula": "SrMgB2O5", "space_group": "P2_1/c", "property": "surface energy and band edges", "of": {"face": "(1 0 -1)", "termination": "half a plane of Sr, with Mg at 0.32 Å, O at 0.94 Å, O at 1.07 Å, O at 1.38 Å, B4O4 at 1.57 Å, O at 1.76 Å, O at 2.07 Å, O at 2.20 Å, Mg at 2.81 Å and 2 Sr at 3.11 Å beneath it as cut"}, "method": {"name": "r²SCAN on a slab, with HSE06 for the band edges that are marked so", "program": "dft", "known_error": "In our tests on ten faces, ionisation energies were on average 0.4 eV off in HSE06 and 0.8 in r²SCAN, and up to 1.1 and 1.7 too low (MgO), and seven faces' affinities 0.3 and 0.4 eV off on average, and up to 0.9 and 1.2; the surface energy is untested."}, "notes": ["The band edges are the crystal's own, and leave out the face's states in the gap.", "The cut leaves half of one plane on each side, and a face that ends in a whole plane can have very different values.", "The cut breaks 12.1 Sr–O (2.54 to 2.68 Å) and 6.1 Mg–O (2.03 to 2.04 Å) bonds per nm², for the two new faces together.", "The slab is bare and stoichiometric. A learned potential (PET-OMat) chose its cut and starting positions, from which r²SCAN relaxed it, with its middle held. A reconstruction may have been missed.", "The remaining notes are on the crystal's structure and ground state.", "The gap in r²SCAN is typically 20 to 30% too narrow, by our tests."], "caution": "Some of these results are doubtful; see the notes after them.", "structure": {"cell": {"a": 6.466, "b": 5.333, "c": 12.036, "beta": 102.59}, "sites": [["Sr", "4e", 0.1852, 0.1097, 0.1905], ["Mg", "4e", 0.347, 0.5857, 0.3945], ["B", "4e", 0.183, 0.0904, 0.4325], ["B", "4e", 0.3558, 0.6334, 0.1172], ["O", "4e", 0.1281, 0.1817, 0.8845], ["O", "4e", 0.1514, 0.6226, 0.8699], ["O", "4e", 0.2849, 0.082, 0.5493], ["O", "4e", 0.3774, 0.6036, 0.2303], ["O", "4e", 0.3978, 0.6493, 0.5666]], "relaxed_in": "r²SCAN", "starting_structure": "a calculated one from the Materials Project", "slab": {"atoms": 108, "thickness_A": 18.4, "surface_cell": {"a": 5.33, "b": 12.36, "gamma": 90.0}}}, "values": {"surface_energy_J_per_m2": 1.08, "ionisation_energy_eV": 5.0, "electron_affinity_eV": -0.52, "ionisation_energy_hse06_eV": 5.83, "electron_affinity_hse06_eV": -0.8, "gap_at_face_eV": 3.45, "filled_surface_states_above_valence_top_eV": 0.67, "empty_surface_states_below_conduction_bottom_eV": 1.4, "tensile_surface_stress_averaged_over_directions_N_per_m": -1.1, "outer_atoms_move_out_from_slab_middle_A": {"Sr": -0.27}}, "ground_state": {"method": "r²SCAN", "program": "dft", "energy_above_hull_meV_per_atom": 0, "magnetic_order": "none"}, "notes_on_the_results": {"notes": ["Relaxing moves O atoms by up to 1.0 Å, so the values are of a face that has rearranged, and may no longer end as it was cut.", "The lowest of the face's empty states lies only 0.88 eV under the vacuum level, and so may reach well outside the face.", "Another cut of this face gives 1.0 J/m²."]}, "run_times": {"this_property": ["The learned potential PET-OMat, first guess at the structure, which DFT may not use (36 atoms): 12 s on 4 vCPUs (Intel Xeon).", "The learned potential PET-OMat, screening and relaxations of candidate slabs, 4 runs: from 3.0 min (at most 128 atoms, 1 face) to 16 min (at most 128 atoms, 12 faces) on 16 vCPUs (AMD EPYC), summing to 32 min.", "r²SCAN relaxation in a fixed cell, 10 runs (cell with vacuum): from 18 s (36 atoms, 12 k-points, 6 steps) to 78 s (108 atoms, 8 k-points, 7 steps) on 16 vCPUs (AMD EPYC), summing to 8.1 min.", "r²SCAN single point, 13 runs: from 9 s (36 atoms, 48 k-points) to 48 s (108 atoms, 8 k-points, cell with vacuum) on 16 vCPUs (AMD EPYC), summing to 5.8 min.", "r²SCAN single point, 5 runs: from 16 s (36 atoms, 32 k-points) to 25 s (72 atoms, 3 k-points, cell with vacuum) on 4 vCPUs (AMD EPYC), summing to 1.8 min.", "r²SCAN single point with band energies, 5 runs (cell with vacuum): from 62 s (72 atoms, 16 k-points, bands at 22 k-points) to 2.0 min (108 atoms, 8 k-points, bands at 18 k-points) on 16 vCPUs (AMD EPYC), summing to 7.3 min.", "r²SCAN single point with band energies, 2 runs (36 atoms, bands at 1 k-point): 13 s (12 k-points) and 19 s (18 k-points) on 4 vCPUs (Intel Xeon).", "HSE06 single point with band energies (36 atoms, 12 k-points, bands at 2 k-points): 29 s on 16 vCPUs (AMD EPYC).", "HSE06 single point, 5 runs (cell with vacuum): from 38 s (36 atoms, 6 k-points) to 77 s (72 atoms, 3 k-points) on 16 vCPUs (AMD EPYC), summing to 5.0 min.", "Together these used 16 vCPU-hours.", "These runs were for 5 cuts of its faces together."]}}